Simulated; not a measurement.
{"series": "B as an interstitial at the interfaces of CoSi (B20)", "what_changes": "the other material or the faces that meet", "about": "These values are gathered from the members' own records, and the series may have further members that aren't given here. A pair of members is compared in the methods that have both. The methods disagree on it if two put it in opposite orders, each by more than any stated margin, and it's otherwise too close to tell if one is within that margin. Signs are counted likewise. A percentage is null where the mean size is within the margin. Agreement between methods doesn't show that they're right.", "quantities": [{"quantity": "segregation energy, in eV: the guest's lowest form at the interface less its lowest in the bulk, so negative where it's bound", "methods_and_checks": [{"for": ["coincidence interface of B20 CoSi(001) with two sheets of graphene"], "about": "r²SCAN+rVV10 relaxations, from a learned potential's search, with the other methods as single points on those structures, scaled to their own lattices. They're at 0 K, with one guest in a small periodic cell. A guest is kept to its named sort of site, in the bulk too, though it may prefer another. In our tests on 6 cases at interfaces, twice the area moved the lowest segregation energy by 0.04 eV on average (8% of the mean size, and at most 0.11 eV), and the change in the work of separation by 0.07 eV on average (8% of the mean size, and at most 0.18 eV). Harder searches on other potentials found a form over 0.05 eV lower, in the bulk or at the interface, in none of 20 random cases, and on the faces in 4 of 20. None of those tests had a compound wire or SiO2. An added guest in a conducting compound has many forms. The perfect crystal's energy, from which a segregation energy counts, is corrected to a cell of 432 sites, by r²SCAN's change there, in every method. Too few measurements could be compared to pass or fail our segregation energies at interfaces. Against the only one, a loosely measured enthalpy at Al's interface with Al₂O₃, r²SCAN bound the guest too weakly, by 57% of the measured size."}, {"for": ["coincidence interface of B20 CoSi(001) with N-terminated TiN(111)", "coincidence interface of B20 CoSi(001) with Ru(0001)", "coincidence interface of B20 CoSi(001) with Ti(0001)", "coincidence interface of B20 CoSi(001) with Ti-terminated TiN(111)", "coincidence interface of B20 CoSi(001) with Ta-terminated WC-type TaN(0001)", "coincidence interface of B20 CoSi(001) with O-terminated α-quartz SiO2(0001)"], "about": "r²SCAN relaxations, from a learned potential's search, with the other methods as single points on those structures, scaled to their own lattices. They're at 0 K, with one guest in a small periodic cell. A guest is kept to its named sort of site, in the bulk too, though it may prefer another. In our tests on 6 cases at interfaces, twice the area moved the lowest segregation energy by 0.04 eV on average (8% of the mean size, and at most 0.11 eV), and the change in the work of separation by 0.07 eV on average (8% of the mean size, and at most 0.18 eV). Harder searches on other potentials found a form over 0.05 eV lower, in the bulk or at the interface, in none of 20 random cases, and on the faces in 4 of 20. None of those tests had a compound wire or SiO2. An added guest in a conducting compound has many forms. The perfect crystal's energy, from which a segregation energy counts, is corrected to a cell of 432 sites, by r²SCAN's change there, in every method. Too few measurements could be compared to pass or fail our segregation energies at interfaces. Against the only one, a loosely measured enthalpy at Al's interface with Al₂O₃, r²SCAN bound the guest too weakly, by 57% of the measured size."}], "members": [{"member": "coincidence interface of B20 CoSi(001) with two sheets of graphene", "note": "r²SCAN gives CoSi moments here that are probably that functional's error, and which have moved its values at such interfaces by up to about 30%. So the other methods are the better guide. In r²SCAN+rVV10, at the interface, the final single point has forces of up to 0.51 eV/Å, so the form may lie somewhat lower. In r²SCAN+rVV10, at the interface, the cell without the guest is magnetic, which may be an artefact.", "r²SCAN+rVV10": -1.48, "rev-vdW-DF2": -1.44, "RPBE+D4": -1.54}, {"member": "coincidence interface of B20 CoSi(001) with N-terminated TiN(111)", "note": "r²SCAN gives CoSi moments here that are probably that functional's error, and which have moved its values at such interfaces by up to about 30%. So the other methods are the better guide. In r²SCAN, at the interface, the final single point has forces of up to 0.46 eV/Å, so the form may lie somewhat lower. In r²SCAN and RPBE, at the interface, the cell without the guest is magnetic, which may be an artefact.", "r²SCAN": -3.5, "PBEsol": -3.27, "RPBE": -3.31}, {"member": "coincidence interface of B20 CoSi(001) with Ru(0001)", "note": "r²SCAN gives CoSi moments here that are probably that functional's error, and which have moved its values at such interfaces by up to about 30%. So the other methods are the better guide. In r²SCAN, at the interface, the cell without the guest is magnetic, which may be an artefact.", "r²SCAN": -2.74, "PBEsol": -2.8, "RPBE": -2.57}, {"member": "coincidence interface of B20 CoSi(001) with Ti(0001)", "note": "r²SCAN gives CoSi moments here that are probably that functional's error, and which have moved its values at such interfaces by up to about 30%. So the other methods are the better guide. In its lowest form at the interface the guest has slipped into or just under the first layer of the Ti, and deeper places there may be lower still. In r²SCAN, at the interface, the final single point has forces of up to 0.26 eV/Å, so the form may lie somewhat lower. In r²SCAN, at the interface, the cell without the guest is magnetic, which may be an artefact.", "r²SCAN": -3.63, "PBEsol": -3.4, "RPBE": -3.18}, {"member": "coincidence interface of B20 CoSi(001) with Ti-terminated TiN(111)", "note": "r²SCAN gives CoSi moments here that are probably that functional's error, and which have moved its values at such interfaces by up to about 30%. So the other methods are the better guide. In r²SCAN, at the interface, the cell without the guest is magnetic, which may be an artefact.", "r²SCAN": -2.7, "PBEsol": -2.64, "RPBE": -2.45}, {"member": "coincidence interface of B20 CoSi(001) with Ta-terminated WC-type TaN(0001)", "note": "r²SCAN gives CoSi moments here that are probably that functional's error, and which have moved its values at such interfaces by up to about 30%. So the other methods are the better guide. In r²SCAN, at the interface, the cell without the guest is magnetic, which may be an artefact.", "r²SCAN": -2.75, "PBEsol": -2.7, "RPBE": -2.54}, {"member": "coincidence interface of B20 CoSi(001) with O-terminated α-quartz SiO2(0001)", "note": "r²SCAN gives CoSi moments here that are probably that functional's error, and which have moved its values at such interfaces by up to about 30%. So the other methods are the better guide. In r²SCAN, PBEsol and RPBE, at the interface, the cell without the guest is magnetic, which may be an artefact.", "r²SCAN": -3.1, "PBEsol": -3.71, "RPBE": -3.13}], "agreement": {"margin": 0.05, "all methods": {"on_each_member's_sign": {"agree": 7, "disagree": 0}, "on_each_pair's_order": {"agree": 9, "disagree": 3, "too_close_to_tell": 3}}, "PBEsol against r²SCAN": {"on_each_member's_sign": {"agree": 6, "disagree": 0}, "on_each_pair's_order": {"agree": 10, "disagree": 2, "too_close_to_tell": 3}, "mean_difference": -0.0167, "mean_absolute_difference_as_percent_of_the_mean_size": 6.7, "mean_absolute_difference_in_changes_between_members_as_percent_of_their_mean_size": 69.8}, "RPBE against r²SCAN": {"on_each_member's_sign": {"agree": 6, "disagree": 0}, "on_each_pair's_order": {"agree": 10, "disagree": 1, "too_close_to_tell": 4}, "mean_difference": 0.207, "mean_absolute_difference_as_percent_of_the_mean_size": 7.1, "mean_absolute_difference_in_changes_between_members_as_percent_of_their_mean_size": 36.5}}}, {"quantity": "change in the ideal work of separation, in eV for each guest, when the interface is parted into two free faces, with the guest on the face of the wire", "methods_and_checks": ["r²SCAN relaxations, from a learned potential's search, with the other methods as single points on those structures, scaled to their own lattices. They're at 0 K, with one guest in a small periodic cell. A guest is kept to its named sort of site, in the bulk too, though it may prefer another. In our tests on 6 cases at interfaces, twice the area moved the lowest segregation energy by 0.04 eV on average (8% of the mean size, and at most 0.11 eV), and the change in the work of separation by 0.07 eV on average (8% of the mean size, and at most 0.18 eV). Harder searches on other potentials found a form over 0.05 eV lower, in the bulk or at the interface, in none of 20 random cases, and on the faces in 4 of 20. None of those tests had a compound wire or SiO2. An added guest in a conducting compound has many forms. This sort missed its lab check, of the sign of a guest's effect on adhesion. With the guest in the lowest form that counted on either face, r²SCAN (in some cases r²SCAN+rVV10) had the right sign in 12 of 13 cases where it lowers a measured adhesion, and in 6 of 11 where it raises one (3 of 11 before we found values on oxides' faces unsound, and stopped counting them). With the guest kept on the wire's face those were 9 of 13 and 9 of 11. Most of the measurements are loose, and a bare face can be far more reactive than a real one."], "members": [{"member": "coincidence interface of B20 CoSi(001) with N-terminated TiN(111)", "note": "r²SCAN gives CoSi moments here that are probably that functional's error, and which have moved its values at such interfaces by up to about 30%. So the other methods are the better guide. In r²SCAN, at the interface, the final single point has forces of up to 0.46 eV/Å, so the form may lie somewhat lower. In r²SCAN and RPBE, at the interface, the cell without the guest is magnetic, which may be an artefact. In r²SCAN and RPBE, on the faces, the cell without the guest is magnetic, which may be an artefact.", "r²SCAN": 1.63, "PBEsol": 1.35, "RPBE": 1.62}, {"member": "coincidence interface of B20 CoSi(001) with Ru(0001)", "note": "r²SCAN gives CoSi moments here that are probably that functional's error, and which have moved its values at such interfaces by up to about 30%. So the other methods are the better guide. In r²SCAN, at the interface, the cell without the guest is magnetic, which may be an artefact. In r²SCAN and RPBE, on the faces, the cell without the guest is magnetic, which may be an artefact. The clean CoSi parts more easily within itself, so this isn't where the joint would break, and its own atoms may also gain by staying on the other face.", "r²SCAN": 0.71, "PBEsol": 0.85, "RPBE": 0.81}, {"member": "coincidence interface of B20 CoSi(001) with Ti(0001)", "note": "r²SCAN gives CoSi moments here that are probably that functional's error, and which have moved its values at such interfaces by up to about 30%. So the other methods are the better guide. In its lowest form at the interface the guest has slipped into or just under the first layer of the Ti, and deeper places there may be lower still. In r²SCAN, at the interface, the final single point has forces of up to 0.26 eV/Å, so the form may lie somewhat lower. In r²SCAN, at the interface, the cell without the guest is magnetic, which may be an artefact. In r²SCAN, PBEsol and RPBE, on the faces, the cell without the guest is magnetic, and the guest can change its moments. The clean CoSi parts more easily within itself, so this isn't where the joint would break, and its own atoms may also gain by staying on the other face.", "r²SCAN": 1.75, "PBEsol": 1.49, "RPBE": 1.49}, {"member": "coincidence interface of B20 CoSi(001) with Ti-terminated TiN(111)", "note": "r²SCAN gives CoSi moments here that are probably that functional's error, and which have moved its values at such interfaces by up to about 30%. So the other methods are the better guide. In r²SCAN, at the interface, the cell without the guest is magnetic, which may be an artefact. In r²SCAN, PBEsol and RPBE, on the faces, the cell without the guest is magnetic, and the guest can change its moments. The clean CoSi parts more easily within itself, so this isn't where the joint would break, and its own atoms may also gain by staying on the other face.", "r²SCAN": 0.81, "PBEsol": 0.72, "RPBE": 0.76}, {"member": "coincidence interface of B20 CoSi(001) with Ta-terminated WC-type TaN(0001)", "note": "r²SCAN gives CoSi moments here that are probably that functional's error, and which have moved its values at such interfaces by up to about 30%. So the other methods are the better guide. In r²SCAN, at the interface, the cell without the guest is magnetic, which may be an artefact. In r²SCAN and RPBE, on the faces, the cell without the guest is magnetic, which may be an artefact. The clean CoSi parts more easily within itself, so this isn't where the joint would break, and its own atoms may also gain by staying on the other face.", "r²SCAN": 0.69, "PBEsol": 0.77, "RPBE": 0.8}, {"member": "coincidence interface of B20 CoSi(001) with O-terminated α-quartz SiO2(0001)", "note": "r²SCAN gives CoSi moments here that are probably that functional's error, and which have moved its values at such interfaces by up to about 30%. So the other methods are the better guide. In r²SCAN, PBEsol and RPBE, at the interface, the cell without the guest is magnetic, which may be an artefact. In r²SCAN, PBEsol and RPBE, on the faces, the cell without the guest is magnetic, and the guest can change its moments. The clean CoSi parts more easily within itself, so this isn't where the joint would break, and its own atoms may also gain by staying on the other face. So its faces are metastable, and the value of a guest that disturbs them is unsure by up to about 1.7 eV. The bare oxygen-rich face is far more reactive than a real one, and the lowest way of pairing its oxygens wasn't searched for.", "r²SCAN": -0.12, "PBEsol": 0.42, "RPBE": 0.13}], "agreement": {"margin": 0.05, "all methods": {"on_each_member's_sign": {"agree": 5, "disagree": 1}, "on_each_pair's_order": {"agree": 11, "disagree": 2, "too_close_to_tell": 2}}, "PBEsol against r²SCAN": {"on_each_member's_sign": {"agree": 5, "disagree": 1}, "on_each_pair's_order": {"agree": 12, "disagree": 1, "too_close_to_tell": 2}, "mean_difference": 0.0217, "mean_absolute_difference_as_percent_of_the_mean_size": 24.3, "mean_absolute_difference_in_changes_between_members_as_percent_of_their_mean_size": 44.6}, "RPBE against r²SCAN": {"on_each_member's_sign": {"agree": 5, "disagree": 1}, "on_each_pair's_order": {"agree": 11, "disagree": 1, "too_close_to_tell": 3}, "mean_difference": 0.0233, "mean_absolute_difference_as_percent_of_the_mean_size": 13.7, "mean_absolute_difference_in_changes_between_members_as_percent_of_their_mean_size": 25.6}}}, {"quantity": "change in the ideal work of separation, in eV for each guest, when the interface is parted into two free faces, with the guest on the face of the other material", "methods_and_checks": ["r²SCAN relaxations, from a learned potential's search, with the other methods as single points on those structures, scaled to their own lattices. They're at 0 K, with one guest in a small periodic cell. A guest is kept to its named sort of site, in the bulk too, though it may prefer another. In our tests on 6 cases at interfaces, twice the area moved the lowest segregation energy by 0.04 eV on average (8% of the mean size, and at most 0.11 eV), and the change in the work of separation by 0.07 eV on average (8% of the mean size, and at most 0.18 eV). Harder searches on other potentials found a form over 0.05 eV lower, in the bulk or at the interface, in none of 20 random cases, and on the faces in 4 of 20. None of those tests had a compound wire or SiO2. An added guest in a conducting compound has many forms. This sort missed its lab check, of the sign of a guest's effect on adhesion. With the guest in the lowest form that counted on either face, r²SCAN (in some cases r²SCAN+rVV10) had the right sign in 12 of 13 cases where it lowers a measured adhesion, and in 6 of 11 where it raises one (3 of 11 before we found values on oxides' faces unsound, and stopped counting them). With the guest kept on the wire's face those were 9 of 13 and 9 of 11. Most of the measurements are loose, and a bare face can be far more reactive than a real one."], "members": [{"member": "coincidence interface of B20 CoSi(001) with N-terminated TiN(111)", "note": "r²SCAN gives CoSi moments here that are probably that functional's error, and which have moved its values at such interfaces by up to about 30%. So the other methods are the better guide. In r²SCAN, at the interface, the final single point has forces of up to 0.46 eV/Å, so the form may lie somewhat lower. In r²SCAN and RPBE, at the interface, the cell without the guest is magnetic, which may be an artefact. In r²SCAN and RPBE, on the faces, the cell without the guest is magnetic, which may be an artefact.", "r²SCAN": -1.22, "PBEsol": -1.76, "RPBE": -0.86}, {"member": "coincidence interface of B20 CoSi(001) with Ru(0001)", "note": "r²SCAN gives CoSi moments here that are probably that functional's error, and which have moved its values at such interfaces by up to about 30%. So the other methods are the better guide. In r²SCAN, at the interface, the cell without the guest is magnetic, which may be an artefact. In r²SCAN and RPBE, on the faces, the cell without the guest is magnetic, which may be an artefact. The clean CoSi parts more easily within itself, so this isn't where the joint would break, and its own atoms may also gain by staying on the other face.", "r²SCAN": -0.25, "PBEsol": 0.03, "RPBE": -0.06}, {"member": "coincidence interface of B20 CoSi(001) with Ti(0001)", "note": "r²SCAN gives CoSi moments here that are probably that functional's error, and which have moved its values at such interfaces by up to about 30%. So the other methods are the better guide. In its lowest form at the interface the guest has slipped into or just under the first layer of the Ti, and deeper places there may be lower still. In r²SCAN, at the interface, the final single point has forces of up to 0.26 eV/Å, so the form may lie somewhat lower. In r²SCAN, at the interface, the cell without the guest is magnetic, which may be an artefact. In r²SCAN, PBEsol and RPBE, on the faces, the cell without the guest is magnetic, and the guest can change its moments. The clean CoSi parts more easily within itself, so this isn't where the joint would break, and its own atoms may also gain by staying on the other face.", "r²SCAN": 0.36, "PBEsol": 0.32, "RPBE": 0.32}, {"member": "coincidence interface of B20 CoSi(001) with Ti-terminated TiN(111)", "note": "r²SCAN gives CoSi moments here that are probably that functional's error, and which have moved its values at such interfaces by up to about 30%. So the other methods are the better guide. In r²SCAN, at the interface, the cell without the guest is magnetic, which may be an artefact. In r²SCAN, PBEsol and RPBE, on the faces, the cell without the guest is magnetic, and the guest can change its moments. The clean CoSi parts more easily within itself, so this isn't where the joint would break, and its own atoms may also gain by staying on the other face.", "r²SCAN": 0.64, "PBEsol": 0.83, "RPBE": 0.68}, {"member": "coincidence interface of B20 CoSi(001) with Ta-terminated WC-type TaN(0001)", "note": "r²SCAN gives CoSi moments here that are probably that functional's error, and which have moved its values at such interfaces by up to about 30%. So the other methods are the better guide. In r²SCAN, at the interface, the cell without the guest is magnetic, which may be an artefact. In r²SCAN and RPBE, on the faces, the cell without the guest is magnetic, which may be an artefact. The clean CoSi parts more easily within itself, so this isn't where the joint would break, and its own atoms may also gain by staying on the other face.", "r²SCAN": -0.09, "PBEsol": 0.43, "RPBE": 0.09}], "agreement": {"margin": 0.05, "all methods": {"on_each_member's_sign": {"agree": 3, "disagree": 1, "too_close_to_tell": 1}, "on_each_pair's_order": {"agree": 9, "disagree": 1}}, "PBEsol against r²SCAN": {"on_each_member's_sign": {"agree": 3, "disagree": 1, "too_close_to_tell": 1}, "on_each_pair's_order": {"agree": 9, "disagree": 1}, "mean_difference": 0.082, "mean_absolute_difference_as_percent_of_the_mean_size": 61.3, "mean_absolute_difference_in_changes_between_members_as_percent_of_their_mean_size": 56.4}, "RPBE against r²SCAN": {"on_each_member's_sign": {"agree": 4, "disagree": 1}, "on_each_pair's_order": {"agree": 10, "disagree": 0}, "mean_difference": 0.146, "mean_absolute_difference_as_percent_of_the_mean_size": 31.6, "mean_absolute_difference_in_changes_between_members_as_percent_of_their_mean_size": 21.9}}}]}